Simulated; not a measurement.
{"formula": "Zr2Co2In", "space_group": "Cmmm", "property": "altermagnetism and spin splitting", "method": {"name": "r²SCAN", "program": "dft", "known_error": "Its classing of a given order agreed with a second analysis for all 137 antiferromagnets in our tests, so it is as sure as the calculated order and structure."}, "notes": ["The remaining notes are on the crystal's structure and ground state.", "r²SCAN puts the magnetic metals Cr, Fe and Co too low in energy beside many of their compounds, so one that has been made can seem unstable, most of all where that element is among its competing phases.", "A non-collinear magnetic order, of which none was calculated, may be lower.", "r²SCAN can give a metal moments that are too large, or that the real one lacks, and can choose the wrong order."], "caution": "The crystal's structure or ground state is in some doubt; see the notes after the results.", "structure": {"cell": {"a": 3.892, "b": 13.665, "c": 3.332}, "sites": [["Zr", "4i", 0, 0.1412, 0], ["Co", "4j", 0, 0.3017, 0.5], ["In", "2c", 0.5, 0, 0.5]], "relaxed_in": "r²SCAN", "starting_structure": "a calculated one from the Alexandria database"}, "values": {"is_altermagnet": false, "largest_spin_moment_within_a_sphere_μB": 1.19}, "ground_state": {"method": "r²SCAN", "program": "dft", "energy_above_hull_meV_per_atom": 27, "magnetic_order": "antiferromagnetic"}, "notes_on_the_results": {"notes": ["In the calculated order, spins are opposed in half of the Co–Co pairs at 2.41 Å and in none at 3.33 Å. The real crystal's pattern can be another.", "It isn't an altermagnet, since a translation takes one spin's atoms to the other's, which makes the two spins' bands the same at every k-point. None of the orders that were searched is one.", "The remaining notes are on the crystal's structure and ground state.", "Another structure of this formula, one from the Materials Project in space group P4/mbm, lies 26 meV per atom below the crystal.", "In its magnetic order, a distortion strains the crystal by up to 0.5% and shifts atoms by up to 0.03 Å, which is averaged out in the structure that is given."]}}